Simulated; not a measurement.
{"formula": "Mn7Pd9", "space_group": "I4/mmm", "property": "magnetic ground state among collinear orders", "method": {"name": "r²SCAN", "program": "dft", "known_error": "On metals of V to Ni other than oxides and halides in our tests, it told rightly whether a magnet has a net moment or is an antiferromagnet in 82 of 96, made strong magnets' net moments 14% too large on average, and gave moments to 13 of 22 that have no magnetic order."}, "notes": ["The moments are spins alone, and a site's is that within a sphere whose radius is about 0.4 of its atom's shortest bond.", "A label such as Mn1 counts that element's sites, in the structure's order.", "The polarisation is averaged over about 0.1 eV.", "Moments that are too large can reverse the polarisation's sign, as they do in iron.", "In our tests r²SCAN made most magnetic metals' net moments too large, a few by over half. A weak moment can be several times too large, and even a large one may not be real.", "r²SCAN's large moments on Mn made several metals' volumes over 5% too large in our tests."], "caution": "Some of these results are doubtful; see the notes after them.", "structure": {"cell": {"a": 8.02, "c": 7.348}, "sites": [["Mn", "2a", 0, 0, 0], ["Mn", "4c", 0, 0.5, 0], ["Mn", "8h", 0.2588, 0.2588, 0], ["Pd", "2b", 0, 0, 0.5], ["Pd", "16n", 0, 0.2517, 0.24]], "relaxed_in": "r²SCAN", "starting_structure": "a calculated one from the Materials Cloud three-dimensional crystals database, as copied in the data set Massive Atomic Diversity"}, "values": {"magnetic_order": "ferrimagnetic", "kind_of_order_is_decided_in_this_method": true, "net_moment_μB_per_formula_unit": 4.44, "magnetisation_T": 0.22, "site_moments_μB": {"Mn1": -4.17, "Mn2": -4.1, "Mn3": 4.15, "Pd1": 0.2}, "spin_polarisation_at_fermi_level_percent": 28, "list_of_orders": [{"order": "the ground state's order (spins opposed in all of the Mn2–Mn3 pairs at 2.84 Å, all of the Mn1–Mn3 pairs at 2.94 Å and none of the Mn2–Mn2 pairs at 3.67 Å)", "energy_meV_per_magnetic_atom": -192}, {"order": "spins opposed in all of the Mn2–Mn3 pairs at 2.84 Å, none of the Mn1–Mn3 pairs at 2.94 Å and none of the Mn2–Mn2 pairs at 3.67 Å", "energy_meV_per_magnetic_atom": -138}, {"order": "spins opposed in all of the Mn2–Mn3 pairs at 2.84 Å, all of the Mn1–Mn3 pairs at 2.94 Å and all of the Mn2–Mn2 pairs at 3.67 Å", "energy_meV_per_magnetic_atom": -95}, {"order": "parallel spins", "energy_meV_per_magnetic_atom": 0}]}, "ground_state": {"method": "r²SCAN", "program": "dft", "energy_above_hull_meV_per_atom": 0}, "notes_on_the_results": {"notes": ["By their coarse meshes of k-points, the list's energies can be several meV off.", "Spins are opposed in all of the Mn2–Mn3 pairs at 2.84 Å and in all of the Mn1–Mn3 pairs at 2.94 Å.", "This is the lowest state found from 29 collinear starts. The list's distances and energies, per Mn, are from rougher runs with fewer k-points, on one structure close to the final one. With the two compared states relaxed and with the full k-points, this state lies 149 meV per Mn below parallel spins. The list leaves out further states, from −53 up."]}}